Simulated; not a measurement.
{"formula": "YRu4Sn6", "space_group": "I-42m", "property": "optical response and colour of a metal", "method": {"name": "r²SCAN", "program": "dft", "known_error": "In our tests on 21 metals, its reflectance near 633 nm missed the measured one by 4 percentage points in the median, but by 19 to 28 in copper, TiN and AuAl₂, and in an earlier test by 38 in VN."}, "notes": ["The spectrum is that of independent particles, without local fields or spin–orbit coupling. The free electrons' damping isn't calculated, but taken as 0.1 eV. The transitions between bands are smeared by 0.1 eV, and their lifetimes, which would smooth peaks and dips, are left out.", "A reflectance is a flat surface's at normal incidence, and the colour is that of its mirror reflection in daylight. They and ε are means over polarisations. The film is free-standing and has that mean ε, and the sunlight is AM1.5G. The sphere is far smaller than the wavelength, and a value for a range is a mean over photon energy. The dip is the lowest clear local minimum from 390 to 750 nm, and its place is only rough.", "The lowest plasmon is taken as the first energy at which ε₁ rises through zero with an ε₂ under 2, or under 5 if that zero is sharp. The strongest peak of energy loss can lie far higher. Over 8 eV ε₁ often grazes zero, so the plasmon can be many eV wide, and another zero could have counted. Its energy hasn't been tested against measurement."], "structure": {"cell": {"a": 6.866, "c": 9.802}, "sites": [["Y", "2a", 0, 0, 0], ["Ru", "8i", 0.1743, 0.1743, 0.4227], ["Sn", "4c", 0, 0.5, 0], ["Sn", "8i", 0.1743, 0.1743, 0.7063]], "relaxed_in": "r²SCAN", "starting_structure": "a calculated one from the Materials Project"}, "values": {"unscreened_plasma_energy_of_free_electrons_eV": 1.41, "polarisation_of_plasmon_and_onset": "none, as they are those of the mean ε", "lowest_plasmon_eV": 16.03, "interband_onset_eV": null, "reflectance_percent": {"450 nm": 49, "550 nm": 46, "633 nm": 44, "650 nm": 45}, "permittivity_at_633_nm": {"ε1": 11, "ε2": 15}, "dip_in_reflectance": {"wavelength_nm": 610, "reflectance_percent": 43}, "interband_ε2": {"0.5 eV": 24, "0.75 eV": 11, "1 eV": 14, "1.25 eV": 19, "1.5 eV": 18, "2 eV": 14, "3 eV": 18, "5 eV": 12}, "colour_CIELAB": {"L*": 73, "a*": -2, "b*": -4, "C*": 4}, "sunlight_absorbed_by_an_opaque_piece_percent": 53, "daylight_through_a_10_nm_film_percent": 25, "width_of_hyperbolic_range_eV": 0.0, "absorption_of_a_small_sphere_in_water_um2_per_um3": {"400 to 700 nm": 9.3, "700 to 1350 nm": 3.7}, "mean_interband_ε2_from_800_to_2500_nm": 16}, "ground_state": {"method": "r²SCAN", "program": "dft", "energy_above_hull_meV_per_atom": 0, "magnetic_order": "none"}, "notes_on_the_results": {"notes": ["The free electrons' plasma energy is 1.41 eV (1.4 across c and 1.5 along c). The mean ε₁ first rises through zero at 0.10 eV, but with an ε₂ of 127 that is too damped to count as a plasmon. The lowest zero that is sharp, or has little loss, is the plasmon at 16.03 eV.", "Up to 8 eV, the mean ε₂ of the transitions between bands has local peaks of 19 at 1.4 eV and 21 at 2.7 eV. It is already over 1 at 0.3 eV, the lowest energy that is looked at, so no onset is given. A clear window, in which it stays under 1 just above the plasmon, is looked for only where the plasmon lies under 5 eV.", "At 633 nm, depending on the polarisation, it reflects 43% across c and 46% along c, a contrast of 3 points.", "The absorption of a small sphere of it in water has no strong, clear peak between 0.5 and 5 eV, but rises to 44 μm² per μm³ by 5 eV. The sphere's plasmon needs ε₁ near −3.5 and a small ε₂.", "From 4.08 eV to 5.12 eV, ε₁ is negative for one polarisation and positive for another. But to count as hyperbolic it has to be larger in size than ε₂ in both, and no such range is 0.05 eV wide. Within that stretch it comes nearest at 4.55 eV, where ε is −1.2 + 12i across c and 1.3 + 13i along c."]}, "run_times": {"this_property": ["r²SCAN single point with independent-particle optics (11 atoms, 7×7×7 k-mesh, 91 empty bands): 33 min on 4 vCPUs (AMD EPYC)."]}}